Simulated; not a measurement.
{"formula": "YN", "space_group": "Fm-3m", "property": "the band gap in the modified Becke–Johnson potential, a semilocal stand-in for a hybrid", "method": {"name": "the mBJ potential, starting from the crystal as relaxed in r²SCAN", "program": "VASP 6.6.1", "run_in": "mBJ", "in_general": "Tran and Blaha's potential (2009) is made for gaps. It is self-consistent on the ground state's structure and magnetic order, without spin–orbit coupling. In our tests against measured gaps, it erred by 0.2 eV without bias for 29 common s–p semiconductors, where r²SCAN was 0.55 too low. mBJ averaged 0.7 too low for wide-gap insulators, 0.4 for empty d shells and 1.3 for copper(I). Open d shells can be far off. VASP gives the potential and its levels, and our own scripts find the band edges.", "caveats": ["The authors of mBJ fitted its two parameters to the measured band gaps of 23 solids, and this crystal may have been among them."]}, "values": {"band_gap_in_mBJ_in_eV": 1.13, "excess_of_the_least_direct_gap_over_the_band_gap_in_mBJ_in_eV": 0.35}, "structure": {"cell": {"a": 4.896}, "sites": [["Y", "4a", 0, 0, 0], ["N", "4b", 0.5, 0.5, 0.5]], "relaxed_in": "r²SCAN", "starting_structure": "a measured one from the Crystallography Open Database"}, "notes_on_the_results": {"notes": ["Band gap in mBJ, by VASP, on the structure that r²SCAN gave: 1.13 eV, indirect, from Γ to X. The least direct gap is 1.48 eV, at X.", "The potential's strength c, which follows from the cell's mean of |∇ρ|/ρ, is 1.29. Becke and Johnson's own potential has c = 1.", "Band gap in r²SCAN itself, by our DFT code in the ground state: 0.58 eV, indirect, from Γ to X."]}, "run_times": {"this_calculation": ["VASP, mBJ ground state and band-edge search (2 atoms, 9×9×9 k-mesh): 30 s on 16 vCPUs (AMD EPYC)."]}}